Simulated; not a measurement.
{"material": "Pm-3m HoHg(110) on P6₃/mmc MnBi(10-10)", "family": "joints between two conductors", "design": {"substrate": "MnBi", "film": "HoHg", "fit": 1}, "method": "One abrupt interface between two stoichiometric slabs in vacuum, at 0 K, with the film strained to the substrate. Indices are on the axes of each space group's standard setting. Each crystal was relaxed beforehand in r²SCAN+rVV10 in VASP. The learned potential PET-MAD ranked its faces and endings, and with D3 chose the arrangement, and but for magnetic metals and some other magnets set the film's thinning and inner displacements and each slab's far face, which DFT holds as they are. r²SCAN+rVV10 in our DFT code (PAW, 480 eV, dipole correction) relaxed up to 6 Å on each side of the interface, and the same atoms of each slab alone, for up to three pairs of endings. The values are those of the pair with the highest work of separation less the cost of its two cuts, which is the potential's less what the bare slabs gain in DFT.", "check_against_measurements": {"summary": "The works were compared with published values for 30 pairs. The 6 pairs of solid elements, whose values rest on estimated surface energies, were 0.27 J/m² off (root mean square), but the 24 of a metal on a carbide, nitride or boride, mostly measured as liquid drops and then raised by 28% (the median by which the solid metals' calculated surface energies exceed their liquids' measured surface tensions), were 1.3 J/m² too high on average, and their differences hardly beat predicting none (1.15 against 1.26 J/m²). The work functions of 41 faces, nearly all of elements, were 0.31 eV off, and 0.11 eV too low on average. Works between other compounds, and the distance, are unchecked. About a fifth of the library was added after this comparison: most of its magnets, ordered alloys and semimetals, every crystal of over 24 atoms, and those with Pr, Nd or a noble gas.", "properties": {"work of separation": {"bar": "missed, with an error in a change of 1.18 J/m², against a bar of 0.45 and 1.44 for predicting no change", "least_change_taken_as_resolved": "1.45 J/m²"}, "contact potential": {"bar": "missed, with an error in a change of 0.41 eV, against a bar of 0.30 and 0.82 for predicting no change", "least_change_taken_as_resolved": "0.45 eV"}}}, "known_limit": "Where our DFT code holds a lanthanide's 4f shell in the core, it uses pslibrary's PAW files with an added f projector. That projector was set by agreement with VASP, so a repeat in VASP isn't wholly independent.", "warnings": ["r²SCAN often makes a magnetic metal's moments too large, as it may MnBi's.", "The 4f electrons of Ho are held in the core, as for a trivalent atom, by pslibrary's PAW files with an added f projector that was set by agreement with VASP.", "Nothing tests how far the two crystals would react in time, or whether this interface could be grown. Other faces, endings or oxygen contents can give very different values."], "caution": "Some of these results are doubtful; see the notes after them.", "substrate": {"formula": "MnBi", "space_group": "P6_3/mmc", "lattice_lengths_A": [4.28, 4.28, 5.998], "face": "(10-10)", "cells_in_the_ending": 1, "outer_planes_before_relaxing": "Bi, Mn₂ at 1.2 Å, Bi at 2.5 Å", "on_the_relaxed_bare_face": "each element's outermost atom lies at a depth of 0.0 Å for Bi and 1.3 Å for Mn", "bare_work_function_eV": 4.38}, "film": {"formula": "HoHg", "space_group": "Pm-3m", "lattice_lengths_A": [3.66, 3.66, 3.66], "face": "(110)", "cells_in_the_ending": 1, "outer_planes_before_relaxing": "HoHg, HoHg at 2.6 Å", "on_the_relaxed_bare_face": "each element's outermost atom lies at a depth of 0.0 Å for Ho and 0.0 Å for Hg", "note": "The lattice lengths are the unstrained crystal's, and the bare levels the strained film's.", "bare_work_function_eV": 3.81}, "fit": "4 cells of HoHg(110) on 3 of MnBi(10-10), with [001] along [1-21-3], in 77.0 Å² and 88 atoms; the film is strained by +1.3% and +0.4% in the plane and −0.5% along its normal", "values": {"work_of_separation_J_per_m2": 1.46, "shortest_distance_across_A": 2.92, "contact_potential_eV": -0.57}, "standard_errors": {}, "definitions": {"work_of_separation_J_per_m2": "The energy to part the interface into two relaxed slabs, with the film still strained.", "shortest_distance_across_A": "The shortest distance between an atom of the substrate and one of the film.", "contact_potential_eV": "The film's work function less the substrate's, on the bare faces that join."}, "search": ["the learned potential PET-MAD, with D3's dispersion, relaxed 32 placings, and has a work of separation of 1.69 J/m² for this one", "MnBi ends, before relaxing and in one cell of its face, in Bi, Mn₂ at 1.2 Å, Bi at 2.5 Å", "HoHg ends, before relaxing and in one cell of its face, in HoHg, HoHg at 2.6 Å", "the potential has no spin, and was given Ti in place of Mn and Y in place of Ho", "in the search, magnetic MnBi kept its bulk's structure throughout"], "other_endings": [], "bonding": "shortest distance across 2.92 Å (Hg–Bi, the film's atom first); contacts within 1.17 times their covalent radii and 0.7 Å of both atoms' shortest: Hg–Bi 3.9 per nm² at 2.92–3.19 Å, Ho–Bi 10.4 per nm² at 2.96–3.46 Å, Hg–Mn 1.3 per nm² at 2.98 Å, Ho–Mn 10.4 per nm² at 3.23–3.50 Å", "magnetism": ["bulk MnBi is ferromagnetic, with 4.0 µB on Mn and 3.9 µB for each formula unit, which came lowest from 6 collinear starts in VASP's r²SCAN before it was relaxed, by 113 meV for each magnetic atom; longer and non-collinear orders weren't tried, and the real crystal's may differ", "in our DFT code's spheres, which differ from VASP's, its magnetic atoms nearest the interface have 3.8 to 4.2 µB on Mn, against 4.2 µB on Mn at the bare face; inside the slab they have 4.1 µB on Mn", "with spins started as in the bulk, the joined cell has 93.8 µB, and its parts 93.9"], "moments_of_the_structures_atoms_bohr_magnetons": [-0.25, 4.2, 4.2, -0.17, -0.17, 4.07, 4.07, -0.18, -0.16, 4.05, 4.09, -0.15, -0.15, 4.1, 4.08, -0.06, -0.25, 4.2, 4.2, -0.17, -0.17, 4.07, 4.07, -0.17, -0.16, 4.07, 4.09, -0.16, -0.14, 4.11, 4.04, -0.08, -0.24, 4.2, 4.2, -0.17, -0.17, 4.07, 4.07, -0.18, -0.16, 4.04, 4.08, -0.18, -0.19, 4.18, 3.84, -0.08, 0.01, 0.01, 0.01, -0.01, 0.0, 0.01, -0.01, -0.01, 0.02, -0.01, 0.02, 0.01, 0.0, 0.0, 0.0, 0.01, -0.02, -0.0, -0.13, -0.0, 0.01, 0.0, 0.01, 0.01, 0.0, -0.0, -0.0, 0.01, -0.06, -0.04, 0.01, 0.0, 0.0, -0.0, 0.01, -0.0, -0.01, -0.0, -0.04, -0.01], "structure": {"cell_A": [[4.28, 5.998, 0.0], [-8.56, 5.998, 0.0], [0.0, 0.0, 40.32]], "symbols": "Bi Mn Mn Bi Bi Mn Mn Bi Bi Mn Mn Bi Bi Mn Mn Bi Bi Mn Mn Bi Bi Mn Mn Bi Bi Mn Mn Bi Bi Mn Mn Bi Bi Mn Mn Bi Bi Mn Mn Bi Bi Mn Mn Bi Bi Mn Mn Bi Ho Hg Ho Hg Ho Hg Ho Hg Ho Hg Ho Hg Ho Hg Ho Hg Ho Hg Ho Hg Ho Hg Ho Hg Ho Hg Ho Hg Ho Hg Ho Hg Ho Hg Ho Hg Ho Hg Ho Hg", "substrate_atoms": 48, "positions_from_the_learned_potential_A": [[-4.28, 7.5, 6.98], [-2.14, 6.0, 8.22], [-2.14, 9.0, 8.22], [-4.28, 4.5, 9.46], [-2.14, 7.5, 10.69], [-0.0, 6.0, 11.93], [-0.0, 9.0, 11.93], [-2.14, 10.5, 13.16], [-4.28, 7.5, 14.4], [-2.14, 6.0, 15.63], [-2.14, 9.0, 15.63], [-4.28, 4.5, 16.87], [-2.14, 7.5, 18.1], [-4.28, 6.0, 19.34], [-4.28, 9.0, 19.34], [-2.14, 10.5, 20.58], [0.0, 1.5, 6.98], [-6.42, 6.0, 8.22], [2.14, 3.0, 8.22], [-4.28, 10.5, 9.46], [-6.42, 7.5, 10.69], [-4.28, 6.0, 11.93], [-4.28, 9.0, 11.93], [2.14, 4.5, 13.16], [0.0, 1.5, 14.4], [-6.42, 6.0, 15.63], [2.14, 3.0, 15.63], [-4.28, 10.5, 16.87], [-6.42, 7.5, 18.1], [0.0, 0.0, 19.34], [0.0, 3.0, 19.34], [2.14, 4.5, 20.58], [0.0, 7.5, 6.98], [2.14, 6.0, 8.22], [-2.14, 3.0, 8.22], [-0.0, 4.5, 9.46], [-2.14, 1.5, 10.69], [4.28, 6.0, 11.93], [-0.0, 3.0, 11.93], [-2.14, 4.5, 13.16], [0.0, 7.5, 14.4], [2.14, 6.0, 15.63], [-2.14, 3.0, 15.63], [-0.0, 4.5, 16.87], [-2.14, 1.5, 18.1], [0.0, 6.0, 19.34], [-4.28, 3.0, 19.34], [-2.14, 4.5, 20.58], [-8.15, 5.73, 33.31], [-4.94, 5.73, 33.34], [-6.01, 4.23, 30.7], [-7.08, 7.23, 30.72], [-8.15, 5.73, 28.08], [-4.94, 5.73, 28.08], [-5.98, 4.19, 25.6], [-7.27, 7.06, 24.98], [-4.27, 10.81, 22.86], [-5.02, 5.56, 23.22], [-3.87, 2.73, 33.31], [-0.66, 2.73, 33.34], [-1.73, 1.23, 30.7], [-2.8, 4.23, 30.72], [-3.87, 2.73, 28.08], [-0.66, 2.73, 28.08], [-1.8, 1.33, 25.28], [-2.8, 4.18, 25.56], [-0.01, 8.72, 22.56], [-0.97, 1.74, 21.93], [-6.01, 8.73, 33.31], [-2.8, 8.73, 33.34], [-3.87, 7.23, 30.7], [-4.94, 10.23, 30.72], [-6.01, 8.73, 28.08], [-2.8, 8.73, 28.08], [-4.07, 7.48, 25.26], [-4.97, 10.35, 25.68], [-6.48, 7.61, 21.64], [-3.45, 7.87, 21.92], [-1.73, 5.73, 33.31], [1.48, 5.73, 33.34], [0.41, 4.23, 30.7], [-0.66, 7.23, 30.72], [-1.73, 5.73, 28.08], [1.48, 5.73, 28.08], [0.57, 4.05, 25.37], [-0.74, 7.3, 25.58], [-1.8, 5.7, 23.25], [1.19, 5.91, 23.0]], "relaxed_positions_A": [[-4.28, 7.5, 6.98], [-2.14, 6.0, 8.22], [-2.14, 9.0, 8.22], [-4.28, 4.5, 9.46], [-2.14, 7.5, 10.69], [0.0, 6.0, 11.93], [0.0, 9.0, 11.93], [-2.14, 10.5, 13.16], [-4.28, 7.5, 14.4], [-2.11, 6.0, 15.63], [-2.14, 9.01, 15.65], [-4.27, 4.58, 16.83], [-2.15, 7.48, 18.11], [-4.14, 6.16, 19.57], [-4.23, 9.01, 19.51], [-2.02, 10.56, 20.46], [0.0, 1.5, 6.98], [-6.42, 6.0, 8.22], [2.14, 3.0, 8.22], [-4.28, 10.5, 9.46], [-6.42, 7.5, 10.69], [-4.28, 6.0, 11.93], [-4.28, 9.0, 11.93], [2.14, 4.5, 13.16], [0.0, 1.5, 14.4], [-6.44, 6.01, 15.65], [2.13, 3.01, 15.66], [-4.28, 10.5, 16.92], [-6.35, 7.5, 18.17], [0.02, 0.08, 19.41], [0.01, 2.92, 19.3], [2.06, 4.58, 20.36], [0.0, 7.5, 6.98], [2.14, 6.0, 8.22], [-2.14, 3.0, 8.22], [0.0, 4.5, 9.46], [-2.14, 1.5, 10.69], [4.28, 6.0, 11.93], [0.0, 3.0, 11.93], [-2.14, 4.5, 13.16], [0.0, 7.5, 14.4], [2.13, 5.96, 15.63], [-2.14, 2.99, 15.65], [-0.02, 4.51, 16.91], [-2.19, 1.42, 18.1], [-0.22, 6.33, 20.02], [-4.33, 2.98, 19.12], [-2.22, 4.16, 20.38], [-8.2, 5.57, 33.02], [-4.99, 5.57, 33.05], [-6.06, 4.07, 30.42], [-7.13, 7.07, 30.44], [-8.2, 5.57, 27.8], [-4.99, 5.57, 27.8], [-6.06, 4.07, 25.3], [-7.19, 7.02, 24.81], [-4.31, 10.98, 22.64], [-4.93, 5.5, 23.02], [-3.92, 2.57, 33.02], [-0.71, 2.57, 33.05], [-1.78, 1.08, 30.42], [-2.85, 4.07, 30.44], [-3.92, 2.57, 27.8], [-0.71, 2.57, 27.8], [-1.78, 1.2, 25.14], [-2.89, 4.06, 25.34], [-0.05, 8.57, 22.33], [-0.86, 1.91, 22.2], [-6.06, 8.57, 33.02], [-2.85, 8.57, 33.05], [-3.92, 7.07, 30.42], [-4.99, 10.07, 30.44], [-6.06, 8.57, 27.8], [-2.85, 8.57, 27.8], [-4.02, 7.32, 25.13], [-5.02, 10.18, 25.41], [-6.38, 7.72, 21.61], [-3.37, 8.05, 22.19], [-1.78, 5.57, 33.02], [1.43, 5.57, 33.05], [0.36, 4.07, 30.42], [-0.71, 7.07, 30.44], [-1.78, 5.57, 27.8], [1.43, 5.57, 27.8], [0.5, 3.96, 25.17], [-0.74, 7.16, 25.32], [-1.82, 5.54, 22.97], [1.17, 5.86, 22.84]], "largest_force_eV_per_A": 0.061}, "notes_on_the_results": {"warnings": ["The joined cell has rearranged, moving an atom of Ho in HoHg by 1.4 Å, and another search could end elsewhere."]}, "run_times": ["structure search with the learned potential PET-MAD and D3 (88 atoms): 129 s on 16 vCPUs (AMD EPYC).", "r²SCAN+rVV10 relaxation of a slab in our DFT code (88 atoms): 3,506 s on 16 vCPUs (AMD EPYC).", "r²SCAN+rVV10 single point of a slab in our DFT code (88 atoms): 2,401 s on 60 vCPUs (Intel Xeon).", "r²SCAN+rVV10 relaxation of a slab in our DFT code, 2 runs (40 to 48 atoms): 78 to 104 s each on 16 vCPUs (AMD EPYC).", "r²SCAN+rVV10 single point of a slab in our DFT code, 2 runs (40 to 48 atoms): 65 to 98 s each on 16 vCPUs (AMD EPYC)."]}